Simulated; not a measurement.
{"formula": "SrVCoAs2", "space_group": "I-4m2", "property": "band gap", "method": {"name": "HSE06, without phonons or spin–orbit coupling", "program": "dft", "known_error": "In our tests HSE06 and r²SCAN disagreed on which magnets are half-metals, as on Co₂MnSi and Co₂FeSi, and we have no test of one spin's gap against measurement."}, "notes": ["The run keeps the crystal's symmetry, so it could miss a gap that needs orbitals or charges to order.", "HSE06 exaggerates a metal's splitting of the spins, and can make a half-metal of one that really has no such gap, or no moments.", "The remaining notes are on the crystal's structure and ground state.", "r²SCAN puts the magnetic metals Cr, Fe and Co too low in energy beside many of their compounds, so one that has been made can seem unstable, most of all where that element is among its competing phases.", "r²SCAN can give a metal moments that are too large, or that the real one lacks, and can choose the wrong order."], "structure": {"cell": {"a": 3.912, "c": 13.088}, "sites": [["Sr", "2a", 0, 0, 0], ["V", "2c", 0, 0.5, 0.25], ["Co", "2d", 0, 0.5, 0.75], ["As", "4e", 0, 0, 0.3619]], "relaxed_in": "r²SCAN", "starting_structure": "a calculated one from the Alexandria database"}, "values": {"band_gap_eV": 0.0, "gap_of_one_spin_eV": 1.07}, "ground_state": {"method": "r²SCAN", "program": "dft", "energy_above_hull_meV_per_atom": 39, "band_gap_eV": 0.0, "magnetic_order": "ferrimagnetic"}, "notes_on_the_results": {"notes": ["It is a half-metal in HSE06: the spin of the negative moments has a gap of 1.07 eV, with the Fermi level about 0.5 eV above the gap's lower edge.", "In r²SCAN it is a half-metal too."]}, "run_times": {"this_property": ["HSE06 single point with band energies (5 atoms, 147 k-points, bands at 8 k-points, spin-polarised): 33 s on 16 vCPUs (AMD EPYC).", "HSE06 single point (5 atoms, 147 k-points, spin-polarised): 25 s on 16 vCPUs (AMD EPYC).", "Together these used 15 vCPU-minutes."]}}